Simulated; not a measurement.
{"formula": "YPtZn2Ga", "space_group": "Imm2", "property": "optical response and colour of a metal", "method": {"name": "r²SCAN", "program": "dft", "known_error": "In our tests on 21 metals, its reflectance near 633 nm missed the measured one by 4 percentage points in the median, but by 19 to 28 in copper, TiN and AuAl₂, and in an earlier test by 38 in VN."}, "notes": ["The spectrum is that of independent particles, without local fields or spin–orbit coupling. The free electrons' damping isn't calculated, but taken as 0.1 eV. The transitions between bands are smeared by 0.1 eV, and their lifetimes, which would smooth peaks and dips, are left out.", "A reflectance is a flat surface's at normal incidence, and the colour is that of its mirror reflection in daylight. They and ε are means over polarisations. The film is free-standing and has that mean ε, and the sunlight is AM1.5G. The sphere is far smaller than the wavelength, and a value for a range is a mean over photon energy. The dip is the lowest clear local minimum from 390 to 750 nm, and its place is only rough.", "The lowest plasmon is taken as the first energy at which ε₁ rises through zero with an ε₂ under 2, or under 5 if that zero is sharp. The strongest peak of energy loss can lie far higher. Over 8 eV ε₁ often grazes zero, so the plasmon can be many eV wide, and another zero could have counted. Its energy hasn't been tested against measurement."], "structure": {"cell": {"a": 3.877, "b": 4.076, "c": 11.465}, "sites": [["Y", "2a", 0, 0, 0], ["Pt", "2a", 0, 0, 0.3968], ["Zn", "2a", 0, 0, 0.6141], ["Zn", "2b", 0, 0.5, 0.2555], ["Ga", "2b", 0, 0.5, 0.7502]], "relaxed_in": "r²SCAN", "starting_structure": "a calculated one from the Alexandria database"}, "values": {"unscreened_plasma_energy_of_free_electrons_eV": 6.02, "least_unscreened_plasma_energy_over_polarisations_eV": 5.36, "polarisation_of_plasmon_and_onset": "along a", "lowest_plasmon_eV": 13.63, "interband_onset_eV": null, "reflectance_percent": {"450 nm": 47, "550 nm": 56, "633 nm": 70, "650 nm": 70}, "permittivity_at_633_nm": {"ε1": -13, "ε2": 13}, "dip_in_reflectance": {"wavelength_nm": 500, "reflectance_percent": 46}, "interband_ε2": {"0.5 eV": 76, "0.75 eV": 42, "1 eV": 30, "1.25 eV": 29, "1.5 eV": 24, "2 eV": 12, "3 eV": 13, "5 eV": 6.9}, "plasmonic_quality_−ε1/ε2_at_633_nm": 0.98, "colour_CIELAB": {"L*": 81, "a*": 9, "b*": 11, "C*": 14}, "sunlight_absorbed_by_an_opaque_piece_percent": 33, "daylight_through_a_10_nm_film_percent": 39, "width_of_hyperbolic_range_eV": 0.0, "absorption_of_a_small_sphere_in_water_um2_per_um3": {"400 to 700 nm": 20, "700 to 1350 nm": 4.1}, "mean_interband_ε2_from_800_to_2500_nm": 37}, "ground_state": {"method": "r²SCAN", "program": "dft", "energy_above_hull_meV_per_atom": 77, "magnetic_order": "none"}, "notes_on_the_results": {"notes": ["The free electrons' plasma energy is 6.02 eV (6.6 along a, 6.0 along b and 5.4 along c). The plasmon is given for light polarised along a, where the crystal conducts best. With the transitions between bands, the lowest plasmon lies at 13.63 eV, where that polarisation's ε₁ rises through zero and ε₂, with the free electrons' part, is 0.85.", "Up to 8 eV, the mean ε₂ of the transitions between bands has a local peak of 13 at 3.0 eV. For light polarised along a, the ε₂ of the transitions between bands is already over 1 at 0.3 eV, the lowest energy that is looked at, so no onset is given. A clear window, in which it stays under 1 just above the plasmon, is looked for only where the plasmon lies under 5 eV.", "At 633 nm, by axis, ε is −16 + 13i along a, −15 + 15i along b and −6.8 + 11i along c. Depending on the polarisation, it reflects 76% along a, 73% along b and 60% along c, a contrast of 16 points.", "Between 0.5 and 5 eV, a small sphere of it in water absorbs with its most prominent peak at 2.32 eV, where its cross-section for each volume is 26 μm² per μm³ and ε is −5.0 + 8.2i for the polarisation that absorbs most. By 5 eV that cross-section has risen further, to 75. The sphere's plasmon needs ε₁ near −3.5 and a small ε₂.", "From 2.28 eV to 3.38 eV, ε₁ is negative for one polarisation and positive for another, and that is the widest of several such stretches. But to count as hyperbolic it has to be larger in size than ε₂ in both, and no such range is 0.05 eV wide. Within that stretch it comes nearest at 2.44 eV, where ε is −4.6 + 9.2i along a, −2.2 + 9.2i along b and 3.7 + 10i along c."]}, "run_times": {"this_property": ["r²SCAN single point with independent-particle optics (5 atoms, 648 k-points, 324-point k-mesh for the optics, 73 bands, k·p interpolation between the k-points): 66 s on 4 vCPUs (AMD EPYC)."]}}